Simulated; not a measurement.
{"formula": "NH4VBP2O8(OH)", "space_group": "P2_1/c", "property": "altermagnetism and spin splitting", "method": {"name": "r²SCAN+U (U = 1 eV on V)", "program": "dft", "known_error": "Its classing of a given order agreed with a second analysis for all 137 antiferromagnets in our tests, and r²SCAN overstated the largest splitting by 40% in the one metal that we set against photoemission (Yang et al., arXiv:2405.12575)."}, "notes": ["These values belong to the calculated collinear order, which may well not be the real one, and another order would have others.", "In the calculated order, spins are opposed in all of the V–V pairs at 5.14 Å and in none at 5.17 Å. The real crystal's pattern can be another.", "The remaining notes are on the crystal's structure and ground state.", "In our tests on oxides, the gap in r²SCAN with a U missed measured ones by 0.5 eV on average, and was about as often too wide as too narrow.", "r²SCAN+U can choose the wrong magnetic order, or give one to a crystal that really has none."], "caution": "Some of these results are doubtful; see the notes after them.", "structure": {"cell": {"a": 9.457, "b": 8.256, "c": 9.772, "beta": 103.71}, "sites": [["N", "4e", 0.1704, 0.0929, 0.0665], ["H", "4e", 0.1024, 0.1858, 0.0232], ["H", "4e", 0.1361, 0.0459, 0.1516], ["H", "4e", 0.1699, 0.0038, -0.0073], ["H", "4e", 0.2733, 0.1363, 0.1049], ["H", "4e", 0.3922, 0.09, 0.4999], ["V", "4e", 0.2126, 0.6527, 0.9333], ["B", "4e", 0.3317, 0.065, 0.6902], ["P", "4e", 0.0768, 0.5614, 0.2043], ["P", "4e", 0.4219, 0.7446, 0.7204], ["O", "4e", 0.0735, 0.5114, 0.8039], ["O", "4e", 0.084, 0.6672, 0.0786], ["O", "4e", 0.1164, 0.6515, 0.3462], ["O", "4e", 0.1865, 0.0833, 0.7155], ["O", "4e", 0.3113, 0.05, 0.5345], ["O", "4e", 0.3475, 0.6297, 0.801], ["O", "4e", 0.3706, 0.7263, 0.5614], ["O", "4e", 0.4081, 0.5758, 0.2639], ["O", "4e", 0.4098, 0.2146, 0.7369]], "relaxed_in": "r²SCAN+U (U = 1 eV on V)", "starting_structure": "a measured one from the Crystallography Open Database"}, "values": {"is_altermagnet": true, "largest_spin_moment_within_a_sphere_μB": 1.54, "wave_type": "d", "mean_splitting_in_the_top_1_eV_of_filled_states_eV": 0.001, "mean_splitting_in_the_bottom_1_eV_of_empty_states_eV": 0.0, "largest_splitting_in_those_filled_states_eV": 0.009, "is_clearly_below_other_sorts_of_order": false, "best_other_order_less_best_altermagnet_meV_per_magnetic_atom": 0.0}, "ground_state": {"method": "r²SCAN+U", "program": "dft", "energy_above_hull_meV_per_atom": 0, "magnetic_order": "antiferromagnetic", "kind_of_order_is_decided_in_this_method": false}, "notes_on_the_results": {"notes": ["It is an altermagnet, of d-wave type. No translation or inversion takes one spin's atoms to the other's, but a twofold screw rotation does. So the two spins' bands are split, with a sign that changes across two surfaces through Γ. Of the orders that were searched, the best that isn't an altermagnet lies within 0.5 meV per V of it, which is too close to rank. That compares the best order of each sort on the structure and k-points of the search's rougher runs, and so leaves out what each gains by relaxing. An order that alternates from cell to cell is no altermagnet. For each of the 7 distinct ways to double the cell, the one that is most like this order was also run, with no atom moved from this order's own relaxed structure. The lowest of those, which alternates across the (100) planes, lies within 0.5 meV per V of it, which is too close to rank. The energy that is given for the best other order counts the lowest of the doubled cells too.", "The splittings leave out spin–orbit coupling, and are between each band and the same band of the other spin at its k-point. A mean splitting is over a mesh of 251 k-points that is skewed to keep off the planes where symmetry allows no splitting. The largest splitting found in the top 1 eV of the filled states is 0.009 eV, between −0.36 and −0.35 eV from the valence top, at a point near k = (0.3, 0.25, −0.3). Bands are paired in order of energy, which understates a splitting where they cross. Here k is in the reciprocal axes of the conventional cell.", "The remaining notes are on the crystal's structure and ground state.", "The magnetic order is undecided, since the lowest states are too close to rank with confidence.", "The gap depends on the order: in r²SCAN+U and on the same k-points, another state, with a net moment of 1.0 μB per formula unit, has a gap that is 0.10 eV narrower."]}, "run_times": {"this_property": ["r²SCAN+U single point with band energies (76 atoms, 60 k-points, bands at 125 k-points, spin-polarised): 3.1 min on 16 vCPUs (AMD EPYC).", "r²SCAN+U single point, 8 runs (spin-polarised): from 48 s (76 atoms, 32 k-points) to 2.2 min (152 atoms, 16 k-points) on 16 vCPUs (AMD EPYC), summing to 11 min.", "Together these used 3.9 vCPU-hours."]}}